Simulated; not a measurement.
{"formula": "TiZn5", "space_group": "Cmmm", "property": "plasma frequency and Fermi velocity", "method": {"name": "r²SCAN", "program": "The DFT code and BoltzTraP2 26.3.1", "known_error": "In our tests on 28 metals, its plasma frequencies missed the measured ones by 13% in the median and were mostly too high, most of all in the magnets Fe and FeSn, at 1.7 and 2.6 times the measured."}, "notes": ["BoltzTraP2 interpolated the bands from 524 irreducible k-points. The sums over the Fermi surface are at 300 K, without spin–orbit coupling. The plasma frequency is Drude's, unscreened. All electrons are taken to have one mean free path λ, which isn't calculated. Correlations that make electrons heavier are left out.", "These are the figures of the magnetic order that is given, and can change much with that order."], "caution": "The crystal's structure or ground state is in some doubt; see the notes after the results.", "structure": {"cell": {"a": 3.903, "b": 11.154, "c": 3.98}, "sites": [["Ti", "2a", 0, 0, 0], ["Zn", "2c", 0.5, 0, 0.5], ["Zn", "4i", 0, 0.325, 0], ["Zn", "4j", 0, 0.1627, 0.5]], "relaxed_in": "r²SCAN", "starting_structure": "a calculated one from the Alexandria database"}, "values": {"plasma_frequency_eV": 3.99, "rms_fermi_velocity_1e5_m_per_s": 4.82, "resistivity_times_mean_free_path_1e-16_ohm_m2": 16.8, "lowest_plasma_frequency_eV": 3.71, "highest_plasma_frequency_eV": 4.42, "resistivity_times_mean_free_path_along_best_axis_1e-16_ohm_m2": 13.9, "resistivity_times_mean_free_path_along_worst_axis_1e-16_ohm_m2": 20.6}, "ground_state": {"method": "r²SCAN", "program": "dft", "energy_above_hull_meV_per_atom": 16, "magnetic_order": "antiferromagnetic"}, "notes_on_the_results": {"notes": ["The plasma frequency is 4.42 eV along a, 3.80 along b and 3.71 along c, with a root mean square of 3.99. On their own k-mesh, these sums have 0.38 states per eV and atom at the Fermi level.", "The resistivity times λ is 13.9 × 10⁻¹⁶ Ω m² along a, 17.2 along b and 20.6 along c, with a harmonic mean of 16.8.", "The remaining notes are on the crystal's structure and ground state.", "Only some starts reach its moments, and DFT often gives such a metal moments that the real one lacks, so this one's may not be real."]}, "run_times": {"this_property": ["r²SCAN single point with band energies, 5 runs (12 atoms, 540 k-points, spin-polarised): from 9 s (bands at 78 k-points) to 43 s (bands at 524 k-points) on 16 vCPUs (AMD EPYC), summing to 2.3 min.", "BoltzTraP2, band interpolation and Boltzmann transport, 3 runs (12 atoms): from 7 s (14 bands, 78 irreducible k-points) to 10 s (16 bands, 524 irreducible k-points) on 4 vCPUs (AMD EPYC), summing to 26 s.", "Together these used 39 vCPU-minutes."]}}